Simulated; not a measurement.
{"formula": "NiGeO3", "space_group": "Pmma", "property": "Bader charges", "method": {"name": "r²SCAN+U (U = 2.4 eV on Ni), with Bader's analysis of the density", "program": "our DFT code", "known_error": "In our tests on over 100 crystals, our DFT code's and VASP's mean charges of an element differed by 0.01 e in the median, and by about 0.3 e at most, in perchlorates, where our DFT code's match a calculation with all the electrons."}, "notes": ["A Bader charge is not an oxidation state: in a salt it's usually smaller, and in an alloy it also counts how the atoms share the space.", "Our own script averages the atoms' charges, and gives any maximum of the density on a bond between two like atoms of a non-metal or metalloid to those atoms.", "The remaining notes are on the crystal's structure and ground state.", "In our tests on oxides of divalent Mn or Ni, the gap in r²SCAN with a U was mostly too narrow, by up to 1.8 eV.", "r²SCAN+U can choose the wrong magnetic order, or give one to a crystal that really has none."], "values": {"mean_charges_e": {"Ni": 1.37, "Ge": 2.45, "O": -1.27}, "mean_basin_volumes_Å3": {"Ni": 9.5, "Ge": 7.5, "O": 12.8}}, "structure": {"cell": {"a": 7.803, "b": 3.007, "c": 4.713}, "sites": [["Ni", "2a", 0, 0, 0], ["Ge", "2f", 0.25, 0.5, 0.4693], ["O", "2e", 0.25, 0, 0.6889], ["O", "4j", 0.0751, 0.5, 0.2424]], "relaxed_in": "r²SCAN+U (U = 2.4 eV on Ni)", "starting_structure": "a calculated one from the Open Quantum Materials Database"}, "ground_state": {"method": "r²SCAN+U", "program": "our DFT code", "energy_above_hull_meV_per_atom": 118, "magnetic_order": "antiferromagnetic"}, "notes_on_the_results": {"notes": ["The remaining notes are on the crystal's structure and ground state.", "Another structure of this formula, one built by analogy with a form of MnGeO₃, in space group R-3, lies 92 meV per atom below the crystal."]}, "run_times": {"this_property": ["Our DFT code, r²SCAN+U single point with Bader charges (20 atoms, 192 k-points, spin-polarised): 40 s on 16 vCPUs (AMD EPYC)."]}}